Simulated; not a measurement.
{"formula": "GaN", "space_group": "P6_3mc", "property": "point defect", "of": {"defect": "Se on N's site"}, "method": {"name": "HSE06 supercell at one k-point, with the atoms relaxed from where r²SCAN left them after a search in PBEsol, and corrected for its size, with r²SCAN's changes of energy in a larger supercell of 140 atoms", "program": "VASP 6.6.1, with our DFT code for the band gap and the permittivities, and pydefect 0.10.1 for the correction", "known_error": "This sort of defect wasn't checked systematically, but donors' levels deeper than 0.1 eV were 0.3 eV from measured ones on average, and anion vacancies' 0.5 eV; those tests had no larger supercell and no relaxation in the hybrid. This method failed a later check on impurities of many sorts, though it would have passed without the cases in Ge. It missed 11 of 52 measured levels, and we allowed at most a fifth. With each missed one put at a band edge, it was off by 17% of the gap on average, and a guess of mid-gap by 24%. That leaves out 54 more, which it hadn't settled or hadn't been run for. Of the 33 in hosts other than Ge it missed 2, and was off by 9%, against that guess's 24%."}, "notes": ["Charges from +1 to −1 were calculated, in a supercell of 72 atoms whose images lie 9.5 Å apart. There, at one mean-value k-point, away from Γ, VASP relaxed ten defect structures with PBEsol, and then, with r²SCAN, the best at each charge that the defect held. A relaxation stops, often at its first step in the second functional, once it is predicted to gain under 4 meV more in the first or 8 meV in the second, and that gain is counted. One that runs out of steps may have up to 50 meV left. The size correction (after Kumagai and Oba) uses a static permittivity of 9.6 to 10.6 by axis.", "Only the nearest neighbours are listed, so longer bonds may be left out.", "The remaining notes are on the crystal's structure and ground state.", "The gap in r²SCAN is typically 20 to 30% too narrow, by our tests."], "caution": "Some of these results are doubtful; see the notes after them.", "values": {"host_band_gap_eV": 3.2, "stable_charges": [1, 0], "further_charges_may_be_stable": true, "transition_levels": [{"charges": "+1/0", "above_valence_band_eV": 3.17, "below_conduction_band_eV": 0.03, "kind": "shallow donor"}]}, "structure": {"cell": {"a": 3.183, "c": 5.183}, "sites": [["Ga", "2b", "1/3", "2/3", 0], ["N", "2b", "1/3", "2/3", 0.3768]], "relaxed_in": "r²SCAN", "starting_structure": "a calculated one from the Materials Project"}, "ground_state": {"method": "r²SCAN", "program": "our DFT code", "energy_above_hull_meV_per_atom": 0, "magnetic_order": "none"}, "notes_on_the_results": {"notes": ["VASP then relaxed the perfect cell and two of the defect's structures in HSE06, on the same lattice. The perfect cell's atoms hardly moved. The valence-band top is the perfect cell's highest level, moved by r²SCAN's step from its k-point to the true top, and the gap of 3.2 eV is HSE06's by our DFT code.", "With r²SCAN, VASP also relaxed the states that are stable or nearly so in a larger supercell, of 140 atoms whose images lie 12.2 Å apart, and corrected them likewise. That changed their energies by −0.26 eV at +1. HSE06 wasn't run in that cell, and its energies at those charges are given the same changes.", "As the Fermi level rises through the gap, the defect's charge goes from +1 to 0. (+1/0) is shallow: no deeper state of its electron was found, and a hydrogen-like model with a calculated band mass of 0.19 free-electron masses binds it by roughly 0.027 eV. No negative state was found to be stable in the gap.", "Counting from the valence-band top, the study from r²SCAN's energies, in the same gap, has (+1/0) shallow, about 0.027 eV from the conduction-band bottom by a hydrogen-like model.", "At a charge of +1, it has 4 Ga at 2.30 to 2.33 Å, where N had 4 Ga at 1.95 Å.", "In HSE06 some of the charge is in a band at a charge of 0, so that state is left out.", "The defect's own relaxation in HSE06 gained 0.00 eV at +1.", "At a charge of −1 the extra electrons spread widely from each of the search's usual starting structures that settled in PBEsol, whose conduction band lies too low. So three distorted starting structures were relaxed again at a k-point where that band lies 1.28 eV higher. None gave a settled structure with those electrons localised in the gap. A DX centre isn't ruled out.", "These further numbers aren't settled. A state at a charge of 0 isn't counted, since some of the charge is in a band. If it is counted, then by HSE06's own states, at +1 and 0, (+1/0) lies 1.00 eV inside the conduction band. The energy of so spread an electron depends on the cell. At its one k-point, the perfect crystal's lowest empty level lies 1.11 eV above the conduction-band bottom, and the electron gains up to 0.16 eV by exchange with itself.", "A shallow level's depth isn't the hybrid's own, since the model takes its mass and permittivity from the study in r²SCAN. HSE06 often makes so wide a gap too narrow, by a few tenths of an eV or, in the widest, by over 2 eV, so levels may lie further from one edge or both than is given, and one just inside the true gap may be missed.", "The functionals r²SCAN, HSE06 and DD-RSH-CAM agree that this defect can turn positive (a donor level), and that it is stable at a charge of +1 and 0. A level counts here however deep it is, and needn't dope the crystal. Further charges may be stable in each. The one level that can be compared is (+1/0): r²SCAN, HSE06 and DD-RSH-CAM make it shallow by the same hydrogen-like model, and differ by under 1% of the gap. These results aren't independent: each hybrid starts from r²SCAN's structures and spins and tries no other charge, and r²SCAN takes HSE06's band edges."]}, "run_times": {"this_property": ["Our DFT code, r²SCAN single point (4 atoms, 245 k-points): 5 s on 4 vCPUs (AMD EPYC).", "Our DFT code, HSE06 single point (4 atoms, 245 k-points): 9 s on 16 vCPUs (AMD EPYC).", "Our DFT code, r²SCAN single point with band energies (4 atoms, 486 k-points, bands at 4 k-points): 3 s on 4 vCPUs (AMD EPYC).", "Our DFT code, r²SCAN DFPT Γ-point phonons, permittivity and Born charges with their ground state (4 atoms, 486 k-points, further k-points of its own for the field's response): 17 s on 4 vCPUs (AMD EPYC).", "pydefect, finite-size charge corrections, 11 runs: 2 to 4 s each on 4 vCPUs, summing to 33 s.", "Its runs, timed or not, include those on the perfect crystal, and the semilocal search for the defect's structures."]}}